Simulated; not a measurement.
{"material": "amorphous SiO₂/largely crystalline HfO₂ with an oxide layer of 75% P and 25% Al", "family": "dipole layers between amorphous silica and largely crystalline hafnia", "design": {"dopant": "P", "codopant": "Al", "share": 25}, "added_cations_1e14_per_cm2": {"Al": 1.81, "P": 5.44}, "method": "Learned potentials made this structure. NEP89 quenched the two films, and PET-MAD relaxed them, and then, with every mass set to 25 u, melted the middle of the stack at 5000 K, held it at 3200 K for 4.5 ps, cooled it to 1400 K in 9 ps and then to 100 K, and relaxed it. r²SCAN at 500 eV (PAW, Γ point, dipole correction) then relaxed it for up to 12 steps, towards 0.12 eV/Å. Atoms tagged 0 stayed where the potentials put them, and those tagged 2 moved as one body. The undoped stacks' and crystalline oxides' values were calculated beforehand in the DFT code, with the same PAW files. A threshold shift is the vacuum step of a blank, which is the same stack with a layer of HfO₂, less this stack's. In trials with P alone, no chain of bonds joined the silica to the hafnia in 3 of 16 cells. The shift of such a cell is that of two separate faces with the oxide between them, and not of a bonded gate stack.", "check_against_measurements": "This method missed its check: for six elements, differences between mean shifts were 0.32 V off, where 0.25 was allowed and predicting no change gives 0.44. That supports a large change's direction, and not its size. The other quantities are unchecked. Measured with Al alone, in other stacks: +40 mV for each 10¹⁴/cm² (Suarez-Segovia et al., IEEE Electron Device Letters), and +0.12 V for 0.56 nm of its oxide (Zheng et al., IEEE Transactions on Electron Devices, 2022). No measured shift was compared for P.", "limits": "There is no silicon channel, gate metal or fixed charge, and the layer was put at the interface by hand. The potentials have no explicit long-range electrostatics. PET-MAD's energies favour large dipoles more than r²SCAN's do, so it probably exaggerates differences between layers. The slab's free faces can set its gap. The melt's height is fixed by an assumed volume for each oxide, which the added thickness mostly repeats.", "note": "This is one small glass. Its step scatters from glass to glass by 0.6 to 1.2 V, depending on the layer, so only the mean of many is a prediction. A state's shares are as the DFT code divides it among the atoms, and another division would give other shares.", "zero_of_the_shifts": "The blank only adds HfO₂ to HfO₂, which should shift nothing, yet its vacuum step lies 0.26 ± 0.05 V from that of the stack with no layer, for an unknown cause. So the zero of these shifts is unsure by about that much, and those from the blank were mostly more negative than the measured ones.", "threshold_shift_of_all_cells_V": {"mean": -0.291, "standard_error": 0.093, "cells": 126, "mean_from_the_stack_with_no_layer": -0.027}, "r2SCAN": {"vacuum_step_hafnia_less_silica_eV": -1.767, "slab_gap_eV": 4.106, "highest_filled_state_shares": {"O": 0.94, "Si": 0.0, "Hf": 0.01, "P": 0.05, "Al": 0.0}, "lowest_empty_state_shares": {"O": 0.39, "Si": 0.0, "Hf": 0.61, "P": 0.0, "Al": 0.0}, "threshold_shift_V": -0.024, "largest_force_left_eV_per_angstrom": 0.091, "dopants": {"Al": {"effective_coordination_number": 3.94, "oxygen_bond_angstrom": 1.76, "share_of_its_oxygens_on_Si": 0.25, "share_of_its_oxygens_on_Hf": 0.12}, "P": {"effective_coordination_number": 3.89, "oxygen_bond_angstrom": 1.535, "share_of_its_oxygens_on_Si": 0.18, "share_of_its_oxygens_on_Hf": 0.45}}, "Si_O_Si_bridges": 45, "oxygens_on_one_Si": 6, "O_O_bonds": 0}, "structure_from_the_learned_potentials": {"cell_angstrom": [10.5, 10.5, 30.0], "elements": "O O Si O Si O Si O O O O Si O Si O O Si O O O O O O Si O O O O Si O O O Si Si Si O O Si O O Si O Si O O Si Si O O Si O Si Si O Si Si O O O O O O O O O O O Si O O Si Si Hf O O Hf O Hf Hf O O O O O O Hf O Hf O O O O O Hf Hf O Hf Hf O O Hf Hf O O Hf Hf Hf O O Hf O Hf O O O O O O Hf Hf O O O Hf O Hf O O O O O O O O O O O O Hf O O O Hf Hf P O O O P O O O O O O O Al O O P P O P O Al O O P O O", "tags": "11100011000100101010111111001111011110100100110001010000101110011011010122222211221222221121222212211121121121211122221212121121112111112112112111111111111111111111111111", "positions_angstrom": [[7.496, 2.514, 10.474], [3.295, 5.714, 9.962], [10.403, 5.511, 12.169], [10.055, 2.446, 9.078], [4.059, 4.326, 6.128], [10.076, 6.903, 7.92], [2.474, 6.783, 10.85], [8.4, 0.67, 12.845], [9.13, 8.247, 6.041], [6.52, 6.773, 7.883], [8.006, 0.011, 5.973], [5.166, 8.209, 11.467], [5.602, 4.932, 6.062], [1.937, 6.441, 5.82], [1.493, 7.596, 9.823], [5.473, 0.71, 6.71], [7.678, 3.537, 14.565], [7.048, 4.171, 8.115], [6.522, 7.486, 12.09], [9.766, 10.467, 7.826], [9.093, 0.311, 10.267], [5.471, 8.21, 9.874], [4.084, 0.597, 10.32], [3.983, 1.799, 9.282], [5.414, 2.32, 8.771], [9.018, 6.335, 12.063], [3.003, 5.303, 5.282], [2.064, 6.485, 7.445], [9.311, 10.371, 11.81], [7.234, 3.627, 13.011], [1.256, 4.238, 9.252], [0.108, 5.197, 16.362], [3.913, 1.186, 6.554], [8.078, 7.542, 11.544], [6.527, 3.317, 9.377], [5.09, 9.673, 12.183], [1.359, 6.153, 11.849], [9.46, 9.825, 6.336], [5.846, 4.117, 10.687], [7.665, 1.368, 8.168], [1.809, 9.397, 6.077], [8.018, 7.584, 9.907], [6.841, 5.403, 7.059], [6.835, 9.361, 8.086], [8.898, 8.827, 12.0], [0.403, 3.237, 10.233], [6.793, 7.977, 8.942], [0.389, 10.054, 5.552], [3.007, 0.001, 5.845], [4.417, 0.617, 11.907], [3.948, 2.685, 5.836], [2.864, 4.435, 9.093], [1.074, 7.456, 8.28], [0.328, 6.162, 5.515], [9.141, 1.09, 8.842], [9.542, 6.713, 6.393], [1.766, 0.4, 16.277], [3.537, 4.511, 7.609], [2.983, 0.817, 12.648], [5.443, 1.851, 12.206], [10.09, 4.238, 11.224], [3.166, 1.264, 8.0], [1.465, 8.93, 7.64], [1.144, 2.275, 11.347], [3.653, 7.579, 11.648], [2.218, 7.992, 5.315], [0.409, 10.472, 12.193], [6.511, 2.994, 11.733], [8.254, 5.712, 6.28], [3.323, 3.11, 9.91], [6.946, 0.243, 7.216], [1.406, 1.188, 12.554], [9.823, 8.839, 24.281], [2.82, 2.341, 22.712], [8.068, 4.745, 24.707], [8.072, 0.931, 23.192], [9.818, 2.344, 22.709], [4.57, 0.931, 23.195], [4.314, 4.92, 19.334], [4.436, 8.959, 20.81], [2.82, 7.589, 22.695], [1.071, 9.983, 24.713], [8.4, 7.771, 16.868], [8.074, 9.988, 24.713], [9.822, 5.062, 22.893], [6.322, 8.84, 24.285], [6.32, 10.316, 22.903], [1.073, 6.177, 23.175], [6.377, 0.212, 15.007], [8.188, 1.236, 20.973], [4.568, 9.987, 24.718], [2.74, 6.274, 19.038], [9.826, 7.59, 22.693], [2.822, 3.595, 24.293], [6.321, 3.598, 24.289], [8.069, 2.302, 24.664], [2.724, 2.328, 20.568], [9.82, 3.596, 24.291], [9.823, 10.316, 22.897], [4.394, 3.565, 20.846], [4.584, 10.496, 19.307], [8.008, 5.326, 19.281], [4.573, 2.3, 24.669], [8.413, 3.774, 20.532], [6.163, 7.811, 20.56], [1.071, 0.93, 23.191], [9.958, 2.424, 20.685], [2.686, 3.737, 19.034], [1.071, 7.541, 24.651], [9.923, 7.722, 20.543], [1.072, 4.739, 24.709], [1.132, 5.045, 19.408], [8.514, 2.07, 17.948], [4.596, 6.438, 20.878], [6.321, 5.063, 22.887], [8.074, 7.547, 24.646], [6.316, 2.342, 22.708], [2.823, 5.06, 22.895], [2.817, 7.809, 20.387], [8.072, 6.18, 23.173], [2.532, 2.822, 15.776], [4.573, 4.744, 24.709], [7.999, 6.658, 20.983], [2.821, 8.838, 24.283], [1.026, 1.191, 21.124], [7.902, 0.242, 19.074], [1.067, 2.296, 24.666], [1.059, 8.808, 19.877], [0.217, 8.689, 16.903], [2.716, 0.912, 19.052], [6.323, 7.592, 22.694], [1.158, 6.458, 21.04], [8.844, 9.179, 19.91], [6.557, 6.885, 18.748], [6.203, 1.478, 19.226], [3.256, 8.941, 18.58], [4.575, 7.546, 24.646], [0.998, 3.775, 20.944], [6.352, 2.764, 20.681], [2.821, 10.314, 22.9], [9.894, 6.178, 19.158], [4.456, 1.117, 21.062], [4.572, 6.178, 23.174], [1.588, 9.926, 18.112], [9.518, 8.378, 16.017], [6.088, 6.134, 16.082], [7.525, 4.646, 17.435], [1.011, 1.603, 14.125], [6.069, 10.214, 16.427], [4.977, 4.392, 17.476], [8.356, 2.185, 14.986], [7.437, 10.342, 17.157], [6.254, 4.541, 19.787], [8.525, 4.934, 14.886], [5.728, 8.713, 16.382], [10.498, 3.298, 18.66], [6.682, 7.457, 17.055], [0.086, 2.197, 16.359], [6.295, 3.738, 15.453], [1.546, 1.768, 15.61], [6.199, 4.718, 16.64], [6.371, 9.446, 19.409], [9.946, 5.56, 15.108], [10.436, 0.819, 18.557], [8.094, 0.505, 14.545], [4.955, 0.386, 17.203], [0.151, 5.164, 13.772], [10.008, 2.118, 17.776], [9.091, 9.565, 15.152], [9.822, 7.176, 14.963]]}, "structure_after_r2SCAN": {"cell_angstrom": [10.5, 10.5, 30.0], "elements": "O O Si O Si O Si O O O O Si O Si O O Si O O O O O O Si O O O O Si O O O Si Si Si O O Si O O Si O Si O O Si Si O O Si O Si Si O Si Si O O O O O O O O O O O Si O O Si Si Hf O O Hf O Hf Hf O O O O O O Hf O Hf O O O O O Hf Hf O Hf Hf O O Hf Hf O O Hf Hf Hf O O Hf O Hf O O O O O O Hf Hf O O O Hf O Hf O O O O O O O O O O O O Hf O O O Hf Hf P O O O P O O O O O O O Al O O P P O P O Al O O P O O", "tags": "11100011000100101010111111001111011110100100110001010000101110011011010122222211221222221121222212211121121121211122221212121121112111112112112111111111111111111111111111", "positions_angstrom": [[7.451, 2.544, 10.462], [3.271, 5.734, 9.97], [10.396, 5.546, 12.186], [10.055, 2.446, 9.078], [4.059, 4.326, 6.128], [10.076, 6.903, 7.92], [2.462, 6.804, 10.862], [8.182, 0.731, 12.673], [9.13, 8.247, 6.041], [6.52, 6.773, 7.883], [8.006, 0.011, 5.973], [5.15, 8.244, 11.461], [5.602, 4.932, 6.062], [1.937, 6.441, 5.82], [1.474, 7.598, 9.83], [5.473, 0.71, 6.71], [7.434, 3.655, 14.438], [7.048, 4.171, 8.115], [6.513, 7.538, 12.103], [9.766, 10.467, 7.826], [9.088, 0.29, 10.241], [5.466, 8.212, 9.872], [3.996, 0.637, 10.35], [3.95, 1.817, 9.285], [5.393, 2.287, 8.76], [9.004, 6.346, 12.028], [3.003, 5.303, 5.282], [2.064, 6.485, 7.445], [9.231, 10.409, 11.799], [7.161, 3.834, 12.864], [1.237, 4.287, 9.213], [-0.062, 5.542, 16.401], [3.913, 1.186, 6.554], [8.066, 7.574, 11.545], [6.493, 3.307, 9.338], [5.054, 9.718, 12.152], [1.355, 6.182, 11.887], [9.46, 9.825, 6.336], [5.772, 4.149, 10.59], [7.665, 1.368, 8.168], [1.809, 9.397, 6.077], [8.015, 7.608, 9.913], [6.841, 5.403, 7.059], [6.835, 9.361, 8.086], [8.889, 8.85, 12.021], [0.406, 3.27, 10.191], [6.793, 7.977, 8.942], [0.389, 10.054, 5.552], [3.007, 0.001, 5.845], [4.356, 0.665, 11.928], [3.948, 2.685, 5.836], [2.852, 4.466, 9.08], [1.074, 7.456, 8.28], [0.328, 6.162, 5.515], [9.141, 1.09, 8.842], [9.542, 6.713, 6.393], [1.224, 0.651, 15.941], [3.537, 4.511, 7.609], [2.909, 0.84, 12.681], [5.368, 1.933, 12.184], [10.155, 4.224, 11.288], [3.166, 1.264, 8.0], [1.465, 8.93, 7.64], [1.198, 2.238, 11.174], [3.643, 7.605, 11.649], [2.218, 7.992, 5.315], [0.303, 10.562, 12.256], [6.427, 3.066, 11.665], [8.254, 5.712, 6.28], [3.312, 3.146, 9.889], [6.946, 0.243, 7.216], [1.351, 1.27, 12.464], [9.197, 9.283, 23.828], [2.193, 2.785, 22.259], [7.442, 5.189, 24.255], [7.446, 1.375, 22.74], [9.192, 2.788, 22.256], [3.944, 1.375, 22.743], [3.714, 5.342, 18.837], [3.816, 9.394, 20.395], [2.194, 8.033, 22.243], [0.445, 10.427, 24.26], [7.818, 7.968, 16.609], [7.448, 10.432, 24.261], [9.196, 5.506, 22.44], [5.696, 9.284, 23.832], [5.694, 10.76, 22.451], [0.447, 6.621, 22.723], [5.84, 0.424, 14.559], [7.548, 1.633, 20.508], [3.942, 10.431, 24.266], [2.139, 6.698, 18.548], [9.2, 8.034, 22.24], [2.196, 4.039, 23.841], [5.695, 4.042, 23.836], [7.443, 2.746, 24.212], [2.079, 2.8, 20.09], [9.194, 4.04, 23.838], [9.197, 10.76, 22.444], [3.725, 4.017, 20.381], [3.984, 10.904, 18.866], [7.366, 5.726, 18.961], [3.946, 2.744, 24.216], [7.774, 4.178, 20.153], [5.514, 8.233, 20.124], [0.445, 1.374, 22.738], [9.336, 2.868, 20.243], [2.093, 4.153, 18.514], [0.445, 7.985, 24.199], [9.329, 8.118, 20.108], [0.446, 5.183, 24.256], [0.519, 5.464, 18.752], [7.926, 2.419, 17.448], [3.959, 6.853, 20.439], [5.695, 5.507, 22.435], [7.448, 7.991, 24.194], [5.69, 2.786, 22.256], [2.197, 5.504, 22.442], [2.212, 8.185, 19.972], [7.446, 6.624, 22.721], [2.159, 3.072, 15.756], [3.947, 5.188, 24.257], [7.354, 7.104, 20.558], [2.195, 9.282, 23.831], [0.397, 1.637, 20.68], [7.308, 0.628, 18.622], [0.441, 2.74, 24.213], [0.472, 9.242, 19.55], [-0.348, 8.9, 16.727], [2.111, 1.307, 18.652], [5.697, 8.037, 22.242], [0.557, 6.869, 20.57], [8.261, 9.562, 19.429], [5.795, 7.224, 18.33], [5.593, 1.868, 18.712], [2.666, 9.32, 18.176], [3.949, 7.99, 24.194], [0.38, 4.214, 20.381], [5.656, 3.107, 20.22], [2.195, 10.758, 22.447], [9.242, 6.566, 18.762], [3.91, 1.589, 20.601], [3.946, 6.623, 22.721], [0.987, 10.271, 17.788], [8.998, 8.525, 15.818], [5.632, 6.396, 15.575], [6.986, 5.04, 17.115], [0.845, 2.019, 13.855], [5.485, 10.472, 15.985], [4.444, 4.739, 17.003], [7.932, 2.223, 14.813], [6.862, 10.623, 16.705], [5.616, 4.894, 19.367], [8.427, 4.91, 14.923], [5.146, 8.972, 15.951], [9.868, 3.633, 18.222], [6.077, 7.719, 16.64], [-0.348, 2.548, 15.987], [5.973, 3.953, 15.152], [1.166, 2.08, 15.391], [5.718, 5.023, 16.236], [5.774, 9.849, 18.986], [9.749, 5.716, 15.098], [9.801, 1.145, 18.126], [7.628, 0.59, 14.301], [4.372, 0.667, 16.731], [0.06, 5.314, 13.84], [9.426, 2.447, 17.341], [8.597, 9.645, 14.879], [9.424, 7.272, 14.87]]}, "run_times": ["melt and quench of 2 cells with the learned potential PET-MAD, 64 runs (170 atoms): 2,314 to 6,516 s each on 4 vCPUs (AMD EPYC, Intel Xeon).", "r²SCAN relaxation, 128 runs (170 atoms): 113 to 1,440 s each on 16 vCPUs (AMD EPYC, Intel Xeon).", "HSE06 single point, 3 runs (170 atoms): 576 to 967 s each on 16 vCPUs (AMD EPYC, Intel Xeon)."]}